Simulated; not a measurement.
{"property": "adsorption energy", "adsorbate": "EtOH", "adsorbate_name": "ethanol", "adsorbate_formula": "C2H6O", "surface": "amorphous SiO₂ with 4.1 OH per nm²", "series": ["Adsorption of water and the alcohols, ROH, on amorphous SiO₂ with 4.1 OH per nm², changing the group R", "Adsorption of ethyl compounds, EtX, on amorphous SiO₂ with 4.1 OH per nm², changing the head group X", "Adsorption of EtOH on hydroxylated amorphous oxides, changing the oxide", "Adsorption of EtOH on hydroxylated SiO₂, changing its form and face", "Adsorption of EtOH on the metals, nitrides and oxides that meet in selective deposition, changing the surface", "Adsorption of EtOH on amorphous SiO₂, changing how the surface is ended"], "definition": "The energy of the slab with one adsorbate, less those of the relaxed clean slab and the free adsorbate, so that a negative one means binding. It has no zero-point, thermal or spin–orbit term.", "method": "Plane-wave PAW DFT, with a dipole correction and Gaussian smearing of 0.01 eV, extrapolated to none. r²SCAN+rVV10 relaxed the slabs at a cutoff of 570 eV with the Γ point. rev-vdW-DF2, RPBE-D3, HSE06-D3 and ωB97M-V are self-consistent single points on those structures, at 510 eV (570 for ωB97M-V). D3 is the dftd3 library's, with zero damping for RPBE and Becke–Johnson damping for HSE06. The free adsorbate is in a box, at Γ, relaxed from a conformer that the learned potential OrbMol chose. The DFT code's cutoffs are the middle of a smooth edge, and its single points have its search for lower electronic states. The slab's runs have no spin, and that with the adsorbate was tested for a magnetic state.", "slab": "The slab was cut from a glass that the learned potential PET-MAD-S 1.6 quenched from the melt, and that r²SCAN+rVV10 relaxed to zero stress. Its lower part is held, and the cut bonds there are capped with H or OH. That potential chose which silanols to condense, and annealed the top, and r²SCAN+rVV10 then chose among several forms. Its cell has 60 O, 29 Si and 12 H, and one adsorbate on one side, which is 0.69 per nm².", "search": "The learned potential PET-MAD with D3 proposed poses from 80 starts and 48 further moves. DFT took a few steps in 10 trials, and went on to relax 4. The search was for the whole molecule, and didn't look for its reactions, whose products may lie much lower. Starts were put in contact, so a barrier may lie between the gas and a structure here.", "known_errors": "Against 14 measured energies of small molecules on hydroxylated silica, r²SCAN+rVV10 failed our check. It missed them by 0.51 eV on average (95% of their mean), mostly binding too strongly, and changes between like cases by 0.30 eV (326%). The other methods' errors in the energies were 83% in rev-vdW-DF2, 78% in RPBE-D3, 101% in HSE06-D3 and 93% in ωB97M-V. All but one of those cases set a powder against the best site of a small patch of glass, which has deep hollows and strained Si. They leave out additions across a Si–O bond, by a rule made after the first results. On quartz, the one crystal, r²SCAN+rVV10's error was 5%. In 76 adsorptions of molecules on silicon and, less often, its oxide and nitride, mostly weak ones, the mean differences from our values corrected to CCSD(T) were 8% (0.05 eV) for r²SCAN+rVV10, 10% for rev-vdW-DF2, 12% for ωB97M-V, 15% for RPBE-D3 and 17% for HSE06-D3. In 70 random cases, two searches that were at least as thorough as this one differed by over 0.05 eV in five (by up to 1.2 eV, or about 50%), and in a sixth only one of them found a minimum with the molecule whole. So a lower structure is missed in a few per cent or more. In 25 cases, 1.3 to 2 times the area moved the energy by 0.02 eV on average (1%), and 0.19 at most. In 27 cases on nine crystalline faces, a slab half as thick again moved it by 0.01 eV on average (1%) and 0.08 at most, but on rutile TiO₂(110) the thickness moved it by up to 0.3 eV (12%). ", "notes": ["This is one patch of 1.5 nm² of one glass, whose sites differ from each other and from other patches'. It has strained small rings, and hollows about 5 Å deep.", "The energies here count from a higher, metastable form."], "adsorption_energy_eV": {"r²SCAN+rVV10": -1.0, "rev-vdW-DF2": -0.97, "RPBE-D3": -0.92, "HSE06-D3": -1.01, "ωB97M-V": -0.96}, "agreement": "The 5 functionals agree on the sign. They span 0.09 eV, or 9% of r²SCAN+rVV10's value.", "log10_of_the_desorption_rate_per_s": {"about": "Only an estimate, which takes the binding energy for the barrier. Its prefactor of 1e16 per second is assumed, and could be off by two or three powers of ten. Each 0.1 eV of error in the energy is about another, and r²SCAN+rVV10 mostly binds too strongly, so the true rate is probably higher, and may lie outside the range. A reaction may come first.", "150 °C": {"r²SCAN+rVV10": 4, "range_over_the_functionals": [4, 5]}, "300 °C": {"r²SCAN+rVV10": 7, "range_over_the_functionals": [7, 8]}}, "in_r²SCAN+rVV10": {"geometry": {"about": "A bond here is a distance within 0.4 Å of the sum of two covalent radii, or 0.3 Å with H.", "binding": "No atom of it is within bonding distance of the surface. It donates 1 hydrogen bond and accepts 1 hydrogen bond.", "hydrogen_bonds_ang": [{"surface O–H···O": 1.59}, {"adsorbate O–H···O": 1.9}], "height_of_its_lowest_O_over_the_outermost_O_ang": -0.84, "its_most_changed_bonds_free_and_adsorbed_ang": {"C–O": [[1.426, 1.441]], "O–H": [[0.96, 0.972]]}, "largest_move_in_the_slab_but_for_H_ang": {"O": 0.08}, "shortest_distance_to_its_periodic_images_ang": 8.46}, "parts_of_the_energy_eV": {"straining_the_slab": 0.1, "straining_the_adsorbate": 0.02, "joining_the_two_in_those_shapes": -1.12}, "rVV10's_term_within_the_whole_eV": -0.24, "bader_charges_e": {"net_on_the_adsorbate's_atoms": 0.04, "at_its_closest_bonds_before_and_after": {"surface H (which had bonds to 1 O)": [0.62, 0.67], "adsorbate O (which had bonds to 1 C and 1 H)": [-1.11, -1.17], "adsorbate H (which had bonds to 1 O)": [0.56, 0.62], "surface O (which had bonds to 1 H and 1 Si)": [-1.44, -1.44]}}, "dipole_of_the_free_adsorbate_debye": 1.54, "shift_of_the_vacuum_level_on_adsorption_eV": -0.11, "other_relaxed_structures": [{"binding": "No atom of it is within bonding distance of the surface. It donates 1 hydrogen bond and accepts 2 hydrogen bonds.", "energy_from_the_same_zero_eV": -0.98}, {"binding": "No atom of it is within bonding distance of the surface. It accepts 2 hydrogen bonds.", "energy_from_the_same_zero_eV": -0.94}], "structure": {"about": "In Å, from the slab's nearest atom, with z along the outward normal.", "cell_ang": [[12.048, 0.0, 0.0], [-0.184, 12.041, 0.0], [0.0, 0.0, 32.0]], "adsorbate": ["C 3.30 -2.08 -0.11", "C 2.30 -1.05 0.37", "O 1.02 -1.18 -0.30", "H 3.48 -1.97 -1.18", "H 2.94 -3.09 0.08", "H 4.24 -1.96 0.42", "H 2.15 -1.11 1.45", "H 2.64 -0.04 0.13", "H 0.64 -2.05 -0.10"], "nearest_atoms_of_the_slab": ["H 0.00 0.00 0.00", "O -0.49 -3.57 0.08", "H -0.62 -4.08 0.88", "O -0.64 0.76 0.14", "O 2.22 -2.61 -3.42", "O -1.06 -2.69 -2.24", "Si -1.48 -3.83 -1.19", "O 3.21 -4.94 -2.37", "O 6.50 -3.80 -0.68", "O 2.00 0.07 -3.02", "O 7.57 -1.75 0.54", "O 2.24 2.65 -1.93", "Si 2.28 -4.24 -3.50", "Si 1.58 -1.20 -3.97", "O 5.02 -5.87 -0.70", "O -0.06 1.63 -2.32", "Si -0.58 2.05 -0.81", "Si 1.45 1.60 -2.91", "Si 7.65 -2.67 -0.76", "Si 3.82 -6.29 -1.68", "H 7.86 -0.82 0.43", "H -2.43 0.40 0.22"]}}, "orbital_levels_from_the_vacuum_eV": {"about": "A thin slab's edges differ from a thick crystal's, and may be those of either face. An empty level within 1.2 eV of the vacuum is left out.", "r²SCAN+rVV10": {"clean_slab_over_the_whole_zone": {"highest_filled": -8.15, "lowest_empty": -1.94}, "free_adsorbate": {"highest_filled": -6.51}, "with_the_adsorbate_on_the_mesh": {"highest_filled": -7.49, "lowest_empty": -1.81, "shares_of_those_on_the_adsorbate": [0.92, 0.04]}}, "HSE06": {"clean_slab_over_the_whole_zone": {"highest_filled": -9.09, "lowest_empty": -1.75}, "free_adsorbate": {"highest_filled": -7.46}, "with_the_adsorbate_on_the_mesh": {"highest_filled": -8.37, "lowest_empty": -1.6, "shares_of_those_on_the_adsorbate": [0.92, 0.05]}}}, "runs_below": "They are those on the slab with its adsorbate, and any that ran out of memory. The references' had like inputs, and are left out with their warnings. The first steps were stopped after six on purpose, which the DFT code can call a failure.", "run_times": ["search for poses with the learned potential PET-MAD-S 1.6.0 and D3 (110 atoms): 1,265 s on 16 vCPUs (AMD EPYC).", "r²SCAN+rVV10 first steps from several poses in the DFT code, 3 runs (110 atoms): 159 to 438 s each on 8 vCPUs (AMD EPYC, Intel Xeon).", "r²SCAN+rVV10 relaxation, 4 runs (110 atoms): 46 to 198 s each on 8 vCPUs (AMD EPYC).", "r²SCAN+rVV10 single point, 3 runs (110 atoms): 101 to 125 s each on 8 vCPUs (AMD EPYC).", "rev-vdW-DF2 and RPBE single points (110 atoms): 28 s on 8 vCPUs (AMD EPYC).", "HSE06 single point (110 atoms): 22 s on one H200.", "ωB97M-V single point (110 atoms): 17 s on one H200."]}